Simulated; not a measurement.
{"formula": "AgPtRhO4", "space_group": "Imma", "property": "electric field gradients and quadrupole couplings", "method": {"name": "r²SCAN", "program": "dft", "known_error": "In our tests on 74 crystals, 83 quadrupole couplings of various elements lay typically 10% from the measured ones, and within 25% four times in five, though small ones can be far off."}, "notes": ["The gradients are for atoms at rest. Vzz is the tensor's principal value of largest size. A coupling is the size of eQVzz/h, for the isotope's tabulated quadrupole moment Q (Stone, IAEA, INDC(NDS)-0833, 2021). A site's number counts its element's sites in the structure's order.", "Spin–orbit coupling is left out, which can move the gradients at and beside Pt. In our tests it moved some heavy elements' by next to nothing, and Bi's in Bi₂Se₃ by over half.", "The remaining notes are on the crystal's structure and ground state.", "r²SCAN puts Cu's and Ag's filled d levels too high, so such a compound's gap is typically 0.8 to 1.5 eV too narrow, and can close."], "caution": "Some of these results are doubtful; see the notes after them.", "values": {"sites": {"Ag": {"Vzz_1e21_V_per_m2": -1.63, "asymmetry": 0.71}, "Pt": {"Vzz_1e21_V_per_m2": null}, "Rh": {"Vzz_1e21_V_per_m2": 3.8, "asymmetry": 0.38}, "O1": {"Vzz_1e21_V_per_m2": 5.54, "asymmetry": 0.8, "Vzz_axis": "at 13° to its shortest bond (to Pt)", "isotope": "17O", "quadrupole_coupling_size_MHz": 3.43, "highest_NQR_line_MHz": 0.937}, "O2": {"Vzz_1e21_V_per_m2": -6.37, "asymmetry": 0.68, "Vzz_axis": "at 75° to its shortest bond (to Pt)", "isotope": "17O", "quadrupole_coupling_size_MHz": 3.94, "highest_NQR_line_MHz": 1.1}}}, "structure": {"cell": {"a": 6.247, "b": 6.327, "c": 8.885}, "sites": [["Ag", "4e", 0, 0.25, 0.6314], ["Pt", "4a", 0, 0, 0], ["Rh", "4c", 0.25, 0.25, 0.25], ["O", "8h", 0, 0.0425, 0.2275], ["O", "8i", 0.2063, 0.25, 0.02]], "relaxed_in": "r²SCAN", "starting_structure": "a calculated one from the Alexandria database"}, "ground_state": {"method": "r²SCAN", "program": "dft", "energy_above_hull_meV_per_atom": 41, "magnetic_order": "none"}, "notes_on_the_results": {"notes": ["In 10²¹ V/m², Vzz comes out as −10.5 (asymmetry 0.50) at Pt. That isn't given as a value, since it's what is left of large parts that cancel, on which our codes have disagreed.", "By Löwdin's projections, O1's p orbital along the axis of Vzz holds 1.55 electrons, and the two across it 1.68 each on average; O2's p orbital along the axis of Vzz holds 1.74 electrons, and the two across it 1.58 each on average. These counts move charge from anions to cations, so they compare only between sites with like neighbours, and to about 0.03 electron. In our tests an imbalance of under 0.2 electron followed the gradient poorly.", "Where the asymmetry is near 1, Vzz's sign and axis say little."]}, "run_times": {"this_property": ["r²SCAN single point with electric field gradients (14 atoms, 6×6×6 k-mesh): 19 s on 4 vCPUs (AMD EPYC).", "r²SCAN single point (14 atoms, 6×6×6 k-mesh): 21 s on 4 vCPUs (AMD EPYC).", "Together these used 2.7 vCPU-minutes."]}}